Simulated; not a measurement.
{"formula": "TlIn2UTe4", "space_group": "P2/m", "property": "relaxed structure and formation energy", "method": {"name": "r²SCAN+rVV10", "program": "dft", "known_error": "On compounds of Pa to Cm in our tests, with or without rVV10, it missed over 50 measured formation enthalpies by 0.07 to 0.08 eV per atom and 147 volumes by 2.2% on average. Its competing phases and elements may have used any of our builds. Put on one zero, their energies agreed within 0.13 meV per atom in nine of ten, but about one magnetic run in fifty ended in another state."}, "notes": ["A learned potential took the relaxation's first steps, and DFT finished it. No distortion of lower symmetry was looked for, except any that an order of spins or orbitals brings, so the crystal may be unstable against one.", "The values with spin–orbit coupling rest on a further run, with no atom moved and the spins started along c. All the others leave it out. With Pa to Cm we haven't tested the coupling's effect on the formation energy against measurement, and it can differ much between functionals and between programs.", "The hull is built from a list of measured and predicted phases of these elements, in the same method. Most of those were relaxed by a learned potential and then loosely by DFT, which in a few left the potential's cell as it was.", "In our tests the cohesive energies of Th to Cm missed by up to 1 eV per atom.", "Without spin–orbit coupling, which lowers free atoms of Tl, Pb, Bi and Po, the cohesive energy is too high.", "The states at the Fermi level are averaged over about 0.1 eV.", "A label such as In1 counts that element's sites, in the structure's order.", "The formation energy is relative to hcp Tl, fcc In, α-U and trigonal Te.", "Our list of phases has no other structure of this formula, so none was compared.", "A partly filled 5f shell has several states in r²SCAN, and a calculation can end in one that is up to 0.1 eV per atom above the lowest, with another gap and another ranking of the magnetic orders. In our tests, r²SCAN's volumes for metals with moments on uranium ran from 4% too small to 7% too large.", "The moments on uranium are the spins alone, without the orbital moment, which opposes the spin and is usually as large or larger. The real moments on uranium, and their order, may be quite different, and in many such metals they vanish.", "Uranium has no stable isotope, so this crystal is radioactive.", "DFT can miss strong correlation in the 5f bands of uranium, so the real states at the Fermi level may be quite different.", "r²SCAN+rVV10 can give a metal moments that are too large, or that the real one lacks, and can choose the wrong order."], "caution": "Some of these results are doubtful; see the notes after them.", "values": {"formation_energy_eV_per_atom": -0.55, "energy_above_hull_meV_per_atom": 89, "cohesive_energy_eV_per_atom": 3.51, "band_gap_eV": 0.0, "states_at_fermi_level_per_eV_per_atom": 0.34, "unenhanced_sommerfeld_coefficient_mJ_per_K2_per_mol_of_atoms": 0.8, "density_g_per_cm3": 7.29, "volume_Å3_per_atom": 33.69, "magnetic_order": "antiferromagnetic", "kind_of_order_is_decided_in_this_method": true, "net_moment_μB_per_formula_unit": 0.0, "formation_energy_with_spin_orbit_eV_per_atom": -0.524, "band_gap_with_spin_orbit_eV": 0.0, "states_at_fermi_level_with_spin_orbit_per_eV_per_atom": 0.59, "dimensions_of_bonding": 3, "is_polar": false, "nearest_neighbours_Å": {"In–Te": 3.02, "U–Te": 3.1, "Tl–Te": 3.4}, "neighbours": {"Tl": "6 Te (2 at 3.40 and 4 at 3.43 Å) [TlTe₆ octahedron, angles 78 to 102°]", "In1": "6 Te (4 at 3.34 and 2 at 3.42 Å) [InTe₆ octahedron, angles 80 to 100°]", "In2": "6 Te (4 at 3.02 and 2 at 3.17 Å) [InTe₆ octahedron]", "U": "6 Te (4 at 3.10 and 2 at 3.16 Å) [UTe₆ octahedron, angles 87 to 93°]", "Te1": "2 U at 3.10 Å, 3 In (1 at 3.17 and 2 at 3.34 Å) and 1 Tl at 3.40 Å", "Te2": "3 In (2 at 3.02 and 1 at 3.42 Å), 1 U at 3.16 Å and 2 Tl at 3.43 Å"}, "lowest_mixture_of_other_formulas": [{"formula": "InTe", "space_group": "R3m", "share_of_atoms": 0.5, "formation_energy_eV_per_atom": -0.439, "structure_is_by_analogy": true}, {"formula": "TlUTe2", "space_group": "R-3m", "share_of_atoms": 0.5, "formation_energy_eV_per_atom": -0.839, "structure_is_from": "OQMD"}], "energy_above_that_mixture_meV_per_atom": 89}, "structure": {"cell": {"a": 7.888, "b": 4.302, "c": 8.344, "beta": 107.86}, "sites": [["Tl", "1a", 0, 0, 0], ["In", "1e", 0.5, 0.5, 0], ["In", "1g", 0.5, 0, 0.5], ["U", "1f", 0, 0.5, 0.5], ["Te", "2m", 0.2423, 0, 0.7261], ["Te", "2n", 0.2699, 0.5, 0.2872]], "relaxed_in": "r²SCAN+rVV10", "before_relaxation": {"source": "a calculated one from the Alexandria database", "space_group": "P2/m", "cell": {"a": 8.049, "b": 4.379, "c": 8.324, "beta": 107.37}, "sites": [["Tl", "1a", 0, 0, 0], ["In", "1e", 0.5, 0.5, 0], ["In", "1g", 0.5, 0, 0.5], ["U", "1f", 0, 0.5, 0.5], ["Te", "2m", 0.2301, 0, 0.7169], ["Te", "2n", 0.2477, 0.5, 0.2878]]}}, "notes_on_the_results": {"notes": ["Through its 6 Te, Tl shares edges with 2 Tl, 6 In and 4 U, and corners with 6 In. Through its 6 Te, In1 shares edges with 4 Tl, 6 In and 2 U, and corners with 6 U. Through its 6 Te, In2 shares edges with 2 Tl, 6 In and 4 U, and corners with 6 Tl. Through its 6 Te, U shares edges with 4 Tl, 6 In and 2 U, and corners with 6 In.", "Spin–orbit coupling's change in the states at the Fermi level is so large that it may come from a sharp peak in the density of states, and is then unreliable."]}, "run_times": {"relaxation_and_ground_state": ["The learned potential PET-OMat, first guess at the structure, which DFT may not use (8 atoms): 7 s on 4 vCPUs (AMD EPYC).", "r²SCAN+rVV10 single point (8 atoms, 36 k-points, spin-polarised): 2.4 min on 4 vCPUs (Intel Xeon).", "r²SCAN+rVV10 single point, 12 runs (spin-polarised): from 22 s (8 atoms, 128 k-points, light settings) to 9.8 min (16 atoms, 168 k-points) on 16 vCPUs (Intel Xeon), summing to 22 min.", "r²SCAN+rVV10 relaxation, 5 runs (spin-polarised): from 6.7 min (8 atoms, 140 k-points, 10 steps) to 18 min (8 atoms, 336 k-points, 6 steps) on 16 vCPUs (Intel Xeon), summing to 53 min.", "r²SCAN+rVV10 relaxation, 2 runs (16 atoms, spin-polarised): 15 min (72 k-points, 6 steps) and 16 min (168 k-points, 4 steps) on 32 vCPUs (Intel Xeon).", "r²SCAN+rVV10 single point (8 atoms, 120 k-points, light settings): 11 s on 4 vCPUs (Intel Xeon).", "r²SCAN+rVV10 single point with band energies (16 atoms, 168 k-points, bands at 138 k-points, spin-polarised): 6.0 min on 16 vCPUs (Intel Xeon).", "r²SCAN+rVV10 single point with density of states (16 atoms, 36 k-points, 288-point k-mesh for the density of states, spin-polarised): 1.9 min on 16 vCPUs (Intel Xeon).", "r²SCAN+rVV10+SOC single point with density of states (16 atoms, 36 k-points, 288-point k-mesh for the density of states): 4.3 min on 16 vCPUs (Intel Xeon).", "Together these used 41 vCPU-hours."]}}